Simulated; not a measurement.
{"formula": "AgF", "space_group": "Pm-3m", "property": "Raman spectrum", "method": {"name": "harmonic modes at Γ, from force constants by perturbation theory in r²SCAN", "program": "The DFT code, with our own scripts for the modes and their symmetries", "known_error": "In our tests on 8 metals, half of 23 measured Raman lines were met within 2.1%, but three were 13 to 15% off."}, "notes": ["The k-points can move a metal's low modes far: in our tests a denser mesh raised one by half in one metal, and made a large imaginary one real in another.", "Wavevectors q are in the reciprocal axes of the conventional cell.", "The remaining notes are on the crystal's structure and ground state.", "r²SCAN puts Cu's and Ag's filled d levels too high, so such a compound's gap is typically 1 to 2 eV too narrow, and can close."], "caution": "Some of these results are doubtful; see the notes after them.", "values": {"lines_allowed_by_symmetry": 0, "strongest_line_cm-1": null, "strongest_line_percent_of_area": null, "strongest_line_efficiency_1e-9_per_cm_per_sr": 0, "total_efficiency_1e-9_per_cm_per_sr": 0, "lines": [], "optical_modes_by_where_symmetry_allows_them": {"infrared": "T1u"}}, "structure": {"cell": {"a": 2.976}, "sites": [["Ag", "1a", 0, 0, 0], ["F", "1b", 0.5, 0.5, 0.5]], "relaxed_in": "r²SCAN", "starting_structure": "a calculated one from the Materials Cloud three-dimensional crystals database, as copied in the data set Massive Atomic Diversity"}, "ground_state": {"method": "r²SCAN", "program": "dft", "energy_above_hull_meV_per_atom": 14, "magnetic_order": "none"}, "notes_on_the_results": {"notes": ["There is no first-order Raman line. Weaker scattering by pairs of phonons isn't calculated.", "Its harmonic spectrum, by frozen waves, leaves it unsettled whether any mode is imaginary. The lowest came out at 8i cm⁻¹ at q = (1/8, 1/8, 0).", "The remaining notes are on the crystal's structure and ground state.", "The crystal lies 14 meV per atom above another structure of this formula, one from our own calculations in space group P6_3/mmc."]}, "run_times": {"this_property": ["r²SCAN DFPT Γ-point phonons with their ground state (2 atoms, 8,788 k-points): 23 s on 16 vCPUs (AMD EPYC)."]}}